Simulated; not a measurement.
{"formula": "Mn3O5F", "space_group": "C2/m", "property": "magnetic ground state among collinear orders", "method": {"name": "r²SCAN+U (U = 1.7 eV on Mn)", "program": "dft", "known_error": "On oxides and halides with a U in our tests, it told rightly whether a magnet has a net moment or is an antiferromagnet in 158 of 184, missed measured ordered moments by 0.3 μB on average, and gave an order to 10 of 11 that really have none. Its competing phases and elements may have used any of our builds. Put on one zero, their energies agreed within 0.13 meV per atom in nine of ten, but about one magnetic run in fifty ended in another state."}, "notes": ["The moments are spins alone, and a site's is that within a sphere whose radius is about 0.4 of its atom's shortest bond.", "A label such as Mn1 counts that element's sites, in the structure's order.", "The polarisation is averaged over about 0.1 eV."], "caution": "Some of these results are doubtful; see the notes after them.", "values": {"magnetic_order": "ferromagnetic", "kind_of_order_is_decided_in_this_method": false, "net_moment_μB_per_formula_unit": 10.0, "magnetisation_T": 1.32, "site_moments_μB": {"Mn1": 3.38, "Mn2": 2.86, "Mn3": 2.9, "Mn4": 2.82, "O1": -0.04, "O2": -0.07, "O3": -0.08, "O4": -0.05, "F": 0.04}, "spin_polarisation_at_fermi_level_percent": 100, "whole_band_gap_of_the_insulating_spin_eV": 2.45, "list_of_orders": [{"order": "parallel spins", "energy_meV_per_magnetic_atom": 0}, {"order": "spins opposed in none of the Mn4–Mn4 pairs at 2.92 Å, none of the Mn1–Mn3 pairs at 2.96 Å, none of the Mn2–Mn4 pairs at 2.97 Å, all of the Mn1–Mn4 pairs at 3.43 Å and none of the Mn3–Mn4 pairs at 3.48 Å", "energy_meV_per_magnetic_atom": 12.3}, {"order": "spins opposed in none of the Mn4–Mn4 pairs at 2.92 Å, none of the Mn1–Mn3 pairs at 2.96 Å, all of the Mn2–Mn4 pairs at 2.97 Å, none of the Mn1–Mn4 pairs at 3.43 Å and none of the Mn3–Mn4 pairs at 3.48 Å", "energy_meV_per_magnetic_atom": 17.7}, {"order": "spins opposed in all of the Mn4–Mn4 pairs at 2.92 Å, none of the Mn1–Mn3 pairs at 2.96 Å, none of the Mn2–Mn4 pairs at 2.97 Å, half of the Mn1–Mn4 pairs at 3.43 Å and all of the Mn3–Mn4 pairs at 3.48 Å", "energy_meV_per_magnetic_atom": 42}]}, "structure": {"cell": {"a": 8.751, "b": 6.22, "c": 7.041, "beta": 112.95}, "sites": [["Mn", "2a", 0, 0, 0], ["Mn", "2c", 0, 0, 0.5], ["Mn", "4i", 0.3308, 0, 0.3442], ["Mn", "4i", 0.3427, 0, 0.8215], ["O", "4g", 0, 0.3064, 0], ["O", "4i", 0.1042, 0, 0.2987], ["O", "4i", 0.439, 0, 0.6293], ["O", "8j", 0.1679, 0.1939, 0.6699], ["F", "4i", 0.2493, 0, 0.0392]], "relaxed_in": "r²SCAN+U (U = 1.7 eV on Mn)", "starting_structure": "a calculated one from the Materials Project"}, "ground_state": {"method": "r²SCAN+U", "program": "dft", "energy_above_hull_meV_per_atom": 40}, "notes_on_the_results": {"notes": ["By their coarse meshes of k-points, the list's energies can be several meV off.", "Another structure of this formula, one from the Materials Project in space group P-1, lies 6 meV per atom below the crystal.", "This is the lowest state found from 27 collinear starts. The list's distances and energies, per Mn, are from rougher runs with fewer k-points, on the structure relaxed from parallel spins. The list leaves out further states, from +19.4 up.", "The electrons with a U may settle in several states, and this is the lowest that a search found in this cell.", "It is a half-metal, with its gap in the minority spin.", "The crystal comes out as a metal with its U, which suits insulators: a U favours moments, and an order of charges or orbitals that would open a gap can be missed."]}}